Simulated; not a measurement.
{"material": "amorphous In₇₅Zn₂₅ oxide", "family": "amorphous oxide semiconductors", "design": {"base": "In", "second": "Zn", "second_percent": 25, "third": null, "third_percent": 0, "fourth": null, "fourth_percent": 0}, "nominal_atomic_percent": {"In": 31.58, "O": 57.89, "Zn": 10.53}, "method": "One cell of this glass, which learned potentials quenched from the melt and DFT then relaxed. One cell's values scatter about the glass's. Springs kept the hot anions from pairing. So fast a quench leaves more disorder than a real glass has, and the composition may really crystallise or unmix. VASP then calculated the cells in r²SCAN+rVV10 at one k-point, without spin. A cell counts as relaxed if no force is over 0.15 eV/Å. A learned potential proposes how the ions follow a strain or a field, and directions in which it slides are pinned. That can leave one cell's modulus a fifth too high. The moduli are Voigt's averages, an upper bound. Neighbours are counted within 1.32 times the cation's usual distance to its three nearest anions, and their means are over the cations. The mean bond length averages each kind of bond's median. The formation energy is from the elements' crystals and molecules, whose runs had their own cutoff and k-meshes, with no correction. The electrons' responses are plain r²SCAN's. ε∞ is from our DFT code, by perturbation theory on a 3×3×3 mesh, with the cells as VASP had relaxed them. The ions' part of κ is VASP's, with Born charges from a finite field at one k-point. The spectrum is VASP's, of independent electrons on a 3×3×3 mesh, with the empty bands raised by HSE06's shift. Tauc's line is fitted where α is 30,000 to 200,000 per cm, and no gap is given where it ends well below the cells' lowest transitions. The index is at 633 nm, from our DFT code's ε∞, with that spectrum's dispersion.", "check_against_measurements": {"summary": "Against measurements on dense films and bulk glasses of oxides and oxynitrides, this method's mean error, and its root-mean-square error in a change, were: density 1% low and 5% (45 cases); Young's modulus 18% low and 21% (29 cases); index 1% high and 3% (34 cases); dielectric constant κ 3% low and 37% (76 cases); Tauc gap 13% low and 23% (31 cases, and 1 with no value). Over amorphous materials of all sorts, they were 1% high and 2% for 50 bond lengths, and 1% high and 13% for 53 coordination numbers. No formation energy or thermal conductivity was compared. Those cases had ε∞ from VASP's finite field at one k-point, so the index and κ with our DFT code's ε∞ haven't been compared with measurements.", "properties": {"density": {"bar": "met", "least_change_taken_as_resolved": "12%"}, "Young's modulus": {"bar": "missed, with an error in a change of 21% (23% among films), against a bar of 11% and 64% for predicting no change", "least_change_taken_as_resolved": "26%"}, "refractive index": {"bar": "missed, with an error in a change of 4.1% among films, against a bar of 3.5% and 19% for predicting no change", "least_change_taken_as_resolved": "7%"}, "dielectric constant κ": {"bar": "missed, with an error in a change of 37% (45% among films), against a bar of 15% and 90% for predicting no change", "least_change_taken_as_resolved": "57%"}, "mean bond length": {"bar": "missed, with an error in a change of 2.7% among films, against a bar of 2% and 22% for predicting no change", "least_change_taken_as_resolved": "4%"}, "mean coordination number": {"bar": "missed, with an error in a change of 13% (15% among films), against a bar of 10% and 69% for predicting no change", "least_change_taken_as_resolved": "17%"}}}, "atoms_in_the_cell": {"In": 32, "O": 59, "Zn": 11}, "density_g_per_cm3": 6.644, "youngs_modulus_gpa": 108.533, "mean_coordination": 5.326, "mean_bond_length_angstrom": 2.127, "formation_energy_ev_per_atom": -1.74, "static_dielectric_constant": 15.582, "refractive_index": 2.219, "bulk_modulus_gpa": 119.017, "shear_modulus_gpa": 40.257, "electronic_dielectric_constant": 4.544, "hse06_gap_between_levels_at_gamma_ev": 1.88, "failures": [], "structure_from_the_learned_potential": {"cubic_cell_side_angstrom": 11.032, "positions_angstrom": {"In": [[2.562, 3.369, 9.356], [8.83, 4.441, 1.99], [7.413, 1.707, 2.923], [4.323, 9.938, 6.752], [5.331, 6.855, 6.121], [0.752, 5.329, 2.871], [5.199, 1.981, 5.859], [1.074, 2.419, 1.255], [1.231, 8.473, 1.659], [3.809, 2.743, 3.042], [7.94, 4.823, 5.541], [6.075, 4.082, 0.408], [6.685, 7.151, 9.339], [4.757, 0.972, 9.255], [10.305, 2.781, 4.403], [9.957, 10.806, 5.438], [10.005, 9.101, 9.628], [10.249, 7.834, 4.258], [7.418, 10.248, 7.739], [8.697, 7.266, 1.291], [2.028, 1.739, 6.636], [7.246, 8.574, 4.481], [9.663, 10.569, 1.847], [10.965, 4.968, 6.868], [3.089, 5.569, 0.577], [5.575, 4.095, 8.384], [2.712, 4.811, 5.75], [10.712, 1.589, 9.605], [5.49, 6.124, 2.927], [2.981, 6.753, 8.288], [1.809, 10.764, 4.057], [7.805, 1.36, 10.479]], "O": [[8.641, 8.737, 2.899], [3.939, 6.065, 4.542], [1.145, 7.222, 3.712], [5.452, 8.274, 3.633], [4.246, 5.36, 7.261], [4.764, 10.138, 0.733], [10.212, 8.717, 0.604], [8.344, 8.467, 8.505], [6.123, 2.497, 9.84], [3.19, 0.269, 5.642], [0.811, 4.384, 4.808], [6.166, 8.891, 6.417], [3.678, 10.233, 8.743], [4.234, 7.018, 1.443], [7.702, 2.838, 1.102], [8.938, 8.944, 5.621], [5.08, 4.122, 2.235], [3.988, 2.483, 7.895], [1.589, 3.656, 7.387], [6.679, 3.343, 6.675], [1.192, 6.455, 1.034], [6.908, 5.094, 9.753], [3.392, 8.122, 6.408], [0.702, 3.324, 10.381], [1.51, 6.398, 6.787], [9.784, 6.195, 2.853], [5.71, 0.468, 7.157], [0.533, 1.242, 5.147], [7.287, 8.13, 0.019], [0.583, 9.475, 5.467], [2.839, 9.209, 3.077], [4.62, 7.569, 9.289], [6.809, 6.313, 4.643], [9.526, 3.502, 6.285], [2.33, 4.038, 1.964], [0.228, 9.878, 2.91], [3.455, 2.954, 5.115], [7.145, 5.72, 1.634], [9.273, 0.009, 9.514], [2.176, 9.599, 0.082], [1.123, 0.852, 8.332], [9.616, 6.269, 5.729], [8.592, 0.582, 6.737], [10.678, 3.446, 2.43], [4.271, 4.402, 10.279], [2.467, 1.182, 2.471], [8.94, 2.728, 9.194], [2.024, 5.581, 9.68], [3.137, 1.604, 10.575], [6.99, 6.245, 7.367], [8.253, 3.521, 3.858], [0.772, 8.721, 8.655], [9.213, 0.845, 3.684], [7.72, 0.175, 1.294], [5.564, 1.591, 3.809], [10.009, 5.805, 8.546], [6.535, 10.802, 9.621], [10.808, 0.921, 0.621], [9.512, 5.46, 0.204]], "Zn": [[1.118, 8.314, 6.806], [4.505, 8.89, 2.144], [3.969, 8.988, 10.364], [8.814, 4.658, 9.574], [2.904, 7.741, 4.395], [8.855, 7.115, 7.254], [8.353, 2.36, 7.344], [0.209, 5.586, 10.365], [6.645, 9.863, 0.349], [1.784, 10.309, 9.24], [3.074, 0.175, 0.862]]}}, "structure_relaxed_by_dft": {"cubic_cell_side_angstrom": 11.008, "positions_angstrom": {"In": [[2.551, 3.371, 9.333], [8.815, 4.428, 1.985], [7.394, 1.701, 2.916], [4.317, 9.911, 6.735], [5.32, 6.831, 6.123], [0.757, 5.313, 2.863], [5.178, 1.971, 5.846], [1.073, 2.415, 1.242], [1.231, 8.452, 1.657], [3.795, 2.743, 3.03], [7.919, 4.812, 5.528], [6.063, 4.08, 0.41], [6.679, 7.129, 9.319], [4.744, 0.967, 9.241], [10.283, 2.774, 4.396], [9.934, 10.783, 5.42], [9.993, 9.06, 9.606], [10.235, 7.809, 4.262], [7.411, 10.221, 7.727], [8.676, 7.253, 1.295], [2.027, 1.737, 6.615], [7.23, 8.559, 4.479], [9.642, 10.545, 1.842], [10.937, 4.955, 6.862], [3.08, 5.571, 0.57], [5.563, 4.087, 8.365], [2.705, 4.804, 5.74], [10.689, 1.578, 9.571], [5.479, 6.123, 2.922], [2.962, 6.753, 8.276], [1.805, 10.75, 4.044], [7.791, 1.353, 10.455]], "O": [[8.622, 8.725, 2.903], [3.943, 6.049, 4.533], [1.157, 7.2, 3.709], [5.437, 8.276, 3.624], [4.228, 5.349, 7.259], [4.753, 10.144, 0.724], [10.186, 8.696, 0.606], [8.321, 8.438, 8.503], [6.106, 2.488, 9.821], [3.194, 0.265, 5.621], [0.81, 4.362, 4.795], [6.153, 8.854, 6.415], [3.671, 10.207, 8.723], [4.226, 7.019, 1.435], [7.684, 2.83, 1.099], [8.913, 8.92, 5.637], [5.067, 4.12, 2.234], [3.976, 2.473, 7.87], [1.574, 3.642, 7.379], [6.655, 3.34, 6.648], [1.183, 6.445, 1.029], [6.895, 5.082, 9.735], [3.373, 8.1, 6.399], [0.687, 3.316, 10.35], [1.505, 6.374, 6.77], [9.769, 6.184, 2.855], [5.707, 0.462, 7.138], [0.541, 1.24, 5.131], [7.25, 8.097, 0.035], [0.575, 9.451, 5.444], [2.833, 9.202, 3.066], [4.616, 7.546, 9.266], [6.802, 6.314, 4.631], [9.505, 3.492, 6.278], [2.329, 4.034, 1.95], [0.232, 9.859, 2.901], [3.448, 2.955, 5.098], [7.128, 5.71, 1.64], [9.26, 11.0, 9.472], [2.17, 9.564, 0.077], [1.113, 0.834, 8.294], [9.601, 6.249, 5.711], [8.572, 0.578, 6.714], [10.658, 3.433, 2.421], [4.263, 4.399, 10.256], [2.45, 1.186, 2.467], [8.919, 2.713, 9.174], [2.018, 5.57, 9.654], [3.112, 1.609, 10.551], [6.982, 6.206, 7.349], [8.229, 3.512, 3.85], [0.785, 8.672, 8.635], [9.192, 0.84, 3.676], [7.702, 0.175, 1.295], [5.544, 1.59, 3.793], [9.99, 5.808, 8.538], [6.523, 10.77, 9.6], [10.778, 0.916, 0.613], [9.482, 5.453, 0.205]], "Zn": [[1.122, 8.289, 6.774], [4.497, 8.897, 2.134], [3.976, 8.967, 10.341], [8.796, 4.638, 9.549], [2.911, 7.733, 4.384], [8.837, 7.119, 7.222], [8.318, 2.353, 7.325], [0.2, 5.587, 10.332], [6.634, 9.837, 0.354], [1.78, 10.278, 9.215], [3.044, 0.174, 0.862]]}}, "run_times": ["melt and quench on the learned potential PET-MAD-S 1.6, 6 runs (100 to 102 atoms): 2,387 to 3,920 s each on 16 vCPUs (AMD EPYC, Intel Xeon).", "r²SCAN response to a field in our DFT code, 4 runs (100 to 102 atoms): 31 to 38 s each on one H100."]}